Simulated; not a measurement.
{"formula": "Ta2Mo2O11", "space_group": "R-3m", "property": "point defect", "of": {"defect": "O vacancy", "site": ["O", "18h", 0.1615, 0.8385, 0.0751]}, "method": {"name": "r²SCAN+rVV10 supercell at one k-point, searched from several starting structures in PBEsol, corrected for its size, and set against HSE06's band edges", "program": "VASP 6.6.1, with our DFT code for the band edges and the permittivity, and pydefect 0.10.1 for the correction", "known_error": "Seven anion vacancies' levels were 0.6 eV from measured ones on average; formation energies were 0.5 eV off for Schottky and Frenkel pairs, nearly all in halides, and a like calculation of neutral oxygen vacancies was 0.8 eV off."}, "notes": ["The remaining notes are on the crystal's structure and ground state.", "In a wide-gap oxide of Ti, V, Nb, Ta, Mo or W, the gap in r²SCAN+rVV10 is typically 0 to 15% below the measured edge of absorption, by our tests.", "With spin–orbit coupling a gap in r²SCAN+rVV10 is usually too narrow, so it needn't be nearer the real one than the gap without."], "caution": "Some of these results are doubtful; see the notes after them.", "values": {"host_band_gap_eV": 4.04, "stable_charges": [2, 1, 0], "further_charges_may_be_stable": true, "transition_levels": [{"charges": "+2/+1", "above_valence_band_eV": 3.3, "below_conduction_band_eV": 0.73, "kind": "electron localised at the defect"}, {"charges": "+1/0", "above_valence_band_eV": null, "below_conduction_band_eV": null}], "formation_energy_with_fermi_level_at_valence_band_top_eV": {"+2": -4.21, "+1": -0.91, "0": null}, "formation_energy_with_fermi_level_in_mid_gap_eV": -0.18, "growth_for_these_energies": {"favours_the_defect": "most", "chemical_potentials_from_elements_at_0_K_eV": {"O": -1.61}, "in_equilibrium_with": ["the phases into which the crystal would decompose, in its place", "solid Ta₂O₅ (structure by analogy)", "solid Mo₉O₂₆ from the Materials Project"]}, "opposite_growth": {"chemical_potentials_from_elements_at_0_K_eV": {"O": -1.1}, "in_equilibrium_with": ["the phases into which the crystal would decompose, in its place", "O₂ gas at 1000 K and 1 bar"], "adds_to_formation_energy_eV": 0.51}, "unpaired_electrons": {"+2": 0, "+1": 1}, "capture_of_a_carrier": {"charge_before": 1, "captures": "hole", "zero_phonon_line_eV": 3.3, "relaxation_energy_eV": 1.23, "mean_phonon_energy_meV": 83, "huang_rhys_factor": 14.9, "classical_barrier_to_nonradiative_capture_eV": 0.87, "emission_peak_if_radiative_eV": 2.07, "emission_width_at_300_K_eV": 0.78}}, "structure": {"cell": {"a": 5.639, "c": 24.921}, "sites": [["Ta", "6c", 0, 0, 0.127], ["Mo", "6c", 0, 0, 0.3842], ["O", "6c", 0, 0, 0.3159], ["O", "9d", 0.5, 0, 0.5], ["O", "18h", 0.1615, 0.8385, 0.0751]], "relaxed_in": "r²SCAN+rVV10", "starting_structure": "a calculated one from the Materials Project"}, "ground_state": {"method": "r²SCAN+rVV10", "program": "our DFT code", "energy_above_hull_meV_per_atom": 16, "magnetic_order": "none"}, "notes_on_the_results": {"notes": ["Charges from +2 to 0 were calculated, in a supercell of 60 atoms whose images lie 10.6 Å apart. There, at one mean-value k-point, away from Γ, VASP relaxed ten defect structures with PBEsol, and then, with r²SCAN+rVV10, the best at each charge that the defect held. A relaxation stops, often at its first step in the second functional, once it is predicted to gain under 4 meV more in the first or 8 meV in the second, and that gain is counted. One that runs out of steps may have up to 50 meV left. The size correction (after Kumagai and Oba) uses a static permittivity taken as 8 to 46 by axis. In our DFT code's perturbation theory with r²SCAN a polar vibration is too near zero in frequency to fix the permittivity, and that vibration is taken as real and very soft. Of three sites it is on the one that is lowest at a charge of +2, by 0.26 and 1.49 eV in PBEsol. Its other charges were started only there, and on another site its levels may differ.", "Aligned by the mean electrostatic potential, HSE06's valence-band top lies 0.66 eV below r²SCAN+rVV10's, and its conduction-band bottom 0.30 eV above r²SCAN+rVV10's, whose gap is 3.08 eV with the supercell's settings. These values leave out spin–orbit coupling, which narrows the ground state's gap by 0.12 eV. Unless it is said below, a deep level stays put while those edges move, so its depth changes by that edge's shift.", "At the level (+2/+1) the electron is localised on a single Mo (one with 4 O neighbours). Its energy is taken from the orbital that it fills, in the distorted cell with that orbital empty, since r²SCAN would spread it out, and moves with the conduction-band bottom from r²SCAN to HSE06. The level (+1/0) isn't given: a further electron may well be held like the one before it, but this method can't show how deeply. It isn't known whether the defect can turn negative.", "At a charge of +2, one O atom nearby moves 2.8 Å, into the empty site (so that the vacancy is then on that atom's site), and then has 1 Mo at 1.75 Å and 1 Ta at 2.12 Å. At a charge of +1 the defect has the localised electron. 62% of its orbital is on one Mo, with 9% on one O and 8% on another Mo nearby. The first Mo's 4 bonds to O, of 1.69 to 1.90 Å, lengthen by between 0.00 and 0.09 Å.", "At a charge of 0 it or the atoms near it can rearrange, but the best such structure that was found misses being stable by 0.49 eV where it comes nearest: its nearest Mo (at first 1.78 Å away) moves about 0.4 Å inwards, and its nearest Ta (at first 2.04 Å away) moves by under 0.05 Å on average.", "These energies put the crystal 16 meV per atom above its competing phases of other formulas, which is within the functional's error, so it is taken as level with them, which narrows the chemical potentials' range or fixes them.", "At a charge of +1 the defect can capture a hole from the valence-band top, which frees 3.30 eV. The atoms then move, by 3.5 amu^½ Å in mass-weighted distance, and give 1.23 eV to phonons, so the emission peaks at 2.07 eV. Of that relaxation, 0.47 eV is the correction for the cell's size, mostly for the ions' polarisation beyond it. The motion and its forces are only those within the cell. By the forces that set off that motion, the phonons' mean energy is 83 meV, and so the Huang–Rhys factor is 15. That makes the band 0.75 eV wide at half its height in the cold, and 0.78 eV at 300 K. The two states' parabolas cross 0.87 eV up, which is the classical barrier to capture without light. Any error in HSE06's gap passes into these energies. Stiff modes rule the phonons' mean energy, so the Huang–Rhys factor is a lower bound. In our tests in GaN, this method's emission peaks were 0.15 to 0.9 eV too low.", "These further numbers aren't settled. By r²SCAN+rVV10's own states, at +2, +1 and 0, without the trapped one, the metastable (+1/0) lies 0.20 eV below the conduction-band bottom, and (+2/0) lies 0.13 eV below the conduction-band bottom. A carrier in a wide orbital is counted from its band edge there, and moves with it from r²SCAN to HSE06. The energy of so spread an electron depends on the cell. At its one k-point, the perfect crystal's lowest empty level lies 0.23 eV above the conduction-band bottom.", "Whether the perfect crystal traps an electron as deeply isn't known.", "These numbers aren't settled, and are only for information. With the Fermi level at the valence-band top, the formation energy came out at 3.11 eV or less at a charge of 0. A bound isn't a run's energy, but that of the next charge with a weakly bound carrier added.", "O₂ is taken as no richer than at 1000 K and 1 bar, and all else is at 0 K. With the Fermi level less than 2.11 eV above the valence-band top its energy is below zero, so it would form until it had pushed the Fermi level back.", "At a charge of +2 the vacancy has moved from the site that is named to a neighbouring one, which may be of another kind. Only the nearest neighbours are listed, so longer bonds may be left out. In such a compound of Mo and Ta, HSE06's gap may be too wide as well as too narrow, and the levels' depths err with it. The edges' error also passes into the formation energies of charged states, and of those with a shallow or localised carrier."]}, "run_times": {"this_property": ["Our DFT code, r²SCAN single point, 2 runs (15 atoms): 3 s (49 k-points) and 11 s (196 k-points) on 4 vCPUs (AMD EPYC).", "Our DFT code, r²SCAN single point with band energies, 3 runs (15 atoms): from 5 s (49 k-points, bands at 7 k-points) to 8 s (108 k-points, bands at 4 k-points) on 4 vCPUs (AMD EPYC), summing to 21 s.", "Our DFT code, HSE06 single point with band energies (15 atoms, 25 k-points, bands at 1 k-point): 24 s on 16 vCPUs (AMD EPYC).", "Our DFT code, r²SCAN DFPT Γ-point phonons, permittivity and Born charges with their ground state (15 atoms, 49 k-points, further k-points of its own for the field's response): 27 s on 16 vCPUs (AMD EPYC).", "pydefect, finite-size charge corrections, 11 runs: 2 to 7 s each on 4 vCPUs, summing to 32 s.", "Its runs, timed or not, include those on the perfect crystal, and any on an element, but not those behind its hull of competing phases."]}}